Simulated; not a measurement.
{"molecule": "WClBr4", "what": "How tetrabromochlorotungsten ionises, takes up an electron and breaks into ions, in the gas", "formula": "Br4ClW", "about": "Each species is calculated as one molecule in vacuum, in its lowest form found. Molecules are chosen to fill series, and some have never been made.", "series": ["The ions of MClBr4, in the gas", "The ions of WCl₅₋ₙBrₙ, in the gas", "The ions of WClBrₙ, in the gas", "Ions by the loss of Cl from MClBr4, in the gas", "Ions by the loss of Cl from WCl₅₋ₙBrₙ, in the gas", "Ions by the loss of Cl from WClBrₙ, in the gas", "Ions by the loss of Br from MClBr4, in the gas", "Ions by the loss of Br from WCl₅₋ₙBrₙ, in the gas", "Ions by the loss of Br from WClBrₙ, in the gas"], "method": {"program": "PySCF 2.15.1, with density fitting. Our own code converges most of its orbitals, by direct minimisation, moves the atoms, and does some of its sums in a faster order.", "structures": "Relaxed in ωB97X-D3(BJ) and def2-TZVP (def2-SVP on C and H past 12 atoms), with core potentials beyond Kr, and with diffuse s and p functions for an anion. Differences of its forces gave the harmonic vibrations. Hirshfeld's charges and spins rest on spherical, spin-restricted Hartree–Fock atoms in their ground configurations, with fractional fillings.", "search": "A neutral's shapes, conformers and spins were searched with the learned potential OrbMol-v2, and then with DFT. Each ion was relaxed in its likely spins, first in def2-SVP, from the neutral's structure, from forms that the potential proposed and, with up to 8 atoms, from stretched and bent ones. It's the lowest form that any start reached, even if its bonds changed. Other isomers weren't searched for, and may lie lower.", "energies": "Differences of single points on those structures, with all electrons and scalar relativity (X2C), in x2c-TZVPPall with diffuse s, p and d functions (on H, x2c-TZVPall with a diffuse s). Each electronic state is the lowest found in ωB97X-D3(BJ), and the other methods start from it. Open shells are unrestricted, and so is a singlet where that was found to lower it. The main method is ωB97M-V, whose VV10 term is added after convergence, and B2GP-PLYP is a double hybrid. Each species has the spin that is lowest in ωB97M-V, unless all three other functionals put another lower. PBE0, and r²SCAN more so, tend to spread a hole or an extra electron too widely, which makes such ions too stable. An anion counts only if it holds its electron, in ωB97M-V and at its own structure, since the energy of one that doesn't depends on the basis.", "CCSD(T)": "On BHandHLYP's determinant of the same state, in x2c-QZVPPall with diffuse s to f functions (on H, x2c-TZVPPall with diffuse s and p). The empty orbitals are cut to the natural ones with fillings over about 10⁻⁴, and MP2 adds the rest. The valence is correlated, with the outer core of groups 1 to 12 and the filled d shell of groups 13 and 14. It isn't extrapolated to a complete basis.", "shared_terms": "Every method's value includes the same spin–orbit shift, from two-component X2C with Boettger's screening, in a split-valence basis, with 30% exact and 70% non-collinear Slater exchange, whose spin part is scaled where a transition metal's spin would otherwise change. In tests that scaling itself lowered a state by up to 0.14 eV (2% of an ionisation energy), and which states had it isn't recorded. The shift can also miss much of a degenerate level's lowering, which matters most in small radicals of heavy metals. Adiabatic values and thresholds are for 0 K, with the same unscaled zero-point energies. Vertical ones have none. An affinity is positive where the anion lies below the neutral.", "neutrals_whose_search_was_refined_in_PBE0-D3(BJ)_in_dft": ["WBr4"]}, "checks_against_measurements": ["On 24 measured vertical ionisation energies of transition metals' compounds (d⁰ and d¹⁰ halides and oxides, metallocenes and two carbonyls), ωB97M-V is off by a mean of 0.22 eV (2.3%), which passes the limit of 5% that was set beforehand, as do its trends. It had no case like this one, so this counts as unchecked.", "On 23 measured adiabatic ionisation energies of transition metals' compounds (small oxides, carbonyls, Cp compounds and three monofluorides), ωB97M-V is off by a mean of 0.22 eV (2.9%), which passes the limit of 5% that was set beforehand, as do its trends. It had no case like this one, so this counts as unchecked.", "On 36 measured adiabatic electron affinities of transition metals' compounds (mostly oxides and carbonyls, with only two halides), ωB97M-V is off by a mean of 0.20 eV (9.8%), which passes the limit of 12% that was set beforehand, as do its trends. It had no case like this one, so this counts as unchecked.", "On 14 measured vertical detachment energies (two thirds of them of metal halides' closed-shell anions), ωB97M-V is off by a mean of 0.13 eV (2.7%), but that is too few to judge. It gave no value for 1 more. Its mean signed error is -2.0%, and its largest is 0.22 eV. Its differences between related molecules are 17% off, and 5 of the 5 that are clearly not zero have the right sign. The other methods' mean errors are PBE0-D3(BJ) 11.1% on 14, r²SCAN-D4 15.0% on 14, B2GP-PLYP-D3(BJ) 5.4% on 14, CCSD(T) 1.2% on 14.", "On 16 measured thresholds of dissociative ionisation (of halomethanes, three hydrides and three carbonyls), ωB97M-V is off by a mean of 0.25 eV (2.1%), which passes the limit of 3% that was set beforehand, as do its trends. It had no case like this one, so this counts as unchecked.", "Vertical affinities and the other thresholds have no check of their own."], "check_of_the_search": "120 of these molecules, of up to 25 atoms, were drawn at random and calculated again from other starts, with twice the search. Of 63 main-group ones, 59 kept their ionisation energies and adiabatic affinity within 0.05 eV (about 0.5% of an ionisation energy), and in 1 a value changed by over 0.2 eV or only one search found the ion. Of 57 with a transition metal, 54 kept their ionisation energies and adiabatic affinity within 0.05 eV (about 0.5% of an ionisation energy), and in none a value changed by over 0.2 eV or only one search found the ion.", "check_in_a_second_code": "Psi4 1.11 repeated ωB97M-V's single points for 56 small molecules drawn at random, from its own first guess and with no search for the electronic state. Of 99 adiabatic ionisation energies and affinities, 88 agree within 0.02 eV (about 0.2% of an ionisation energy, or 1% of an affinity), and 9 differ by over 0.1 eV. In 8 of those Psi4's total energies are the higher, as they would be if it stopped in a higher state. The median difference is 0.3 meV. ", "doubts": ["Some of these results are doubtful; see the notes after them."], "ionisation": {"vertical_ionisation_energy": {"eV": {"ωB97M-V": 8.74, "PBE0-D3(BJ)": 8.37, "r²SCAN-D4": 8.11, "B2GP-PLYP-D3(BJ)": 8.09, "CCSD(T)": 8.36}, "agreement": "They agree on its sign, and span 0.65 eV (7% of ωB97M-V's).", "of_which_eV": {"spin–orbit": 0.09}}, "adiabatic_ionisation_energy": {"eV": {"ωB97M-V": 8.58, "PBE0-D3(BJ)": 8.25, "r²SCAN-D4": 8.04, "B2GP-PLYP-D3(BJ)": 8.03, "CCSD(T)": 8.32}, "agreement": "They agree on its sign, and span 0.55 eV (6% of ωB97M-V's).", "of_which_eV": {"zero-point": 0.01, "spin–orbit": 0.08}}, "the_ion's_relaxation_from_the_neutral's_structure_in_ωB97M-V_eV": -0.16, "the_orbital_that_is_emptied_in_ωB97M-V": {"percent_on": {"W 5d": 62, "Br 4p": 36}, "rms_radius_Å": 1.9, "without_that_electron_it_is_a": "singlet"}}, "attachment": {"vertical_electron_affinity": {"eV": {"ωB97M-V": 3.45, "PBE0-D3(BJ)": 3.17, "r²SCAN-D4": 2.96, "B2GP-PLYP-D3(BJ)": 3.05, "CCSD(T)": 3.26}, "agreement": "They agree on its sign, and span 0.49 eV (14% of ωB97M-V's).", "of_which_eV": {"spin–orbit": -0.07}}, "adiabatic_electron_affinity": {"eV": {"ωB97M-V": 3.71, "PBE0-D3(BJ)": 3.4, "r²SCAN-D4": 3.23, "B2GP-PLYP-D3(BJ)": 3.3, "CCSD(T)": 3.56}, "agreement": "They agree on its sign, and span 0.48 eV (13% of ωB97M-V's).", "of_which_eV": {"zero-point": 0.01, "spin–orbit": -0.08}}, "anion's_vertical_detachment_energy": {"eV": {"ωB97M-V": 3.84, "PBE0-D3(BJ)": 3.51, "r²SCAN-D4": 3.28, "B2GP-PLYP-D3(BJ)": 3.38, "CCSD(T)": 3.6}, "agreement": "They agree on its sign, and span 0.56 eV (15% of ωB97M-V's).", "of_which_eV": {"spin–orbit": -0.1}}, "the_ion's_relaxation_from_the_neutral's_structure_in_ωB97M-V_eV": -0.26, "the_extra_electron's_orbital_in_the_relaxed_anion_in_ωB97M-V": {"percent_on": {"W 5d": 66, "Br 4p": 23, "Cl 3p": 8}, "rms_radius_Å": 1.8, "without_that_electron_it_is_a": "doublet"}}, "breaking": {"a_threshold_is": "The least energy that an electron has to bring, for two parts at rest in their lowest forms. An ion can appear later than that, since no barrier or rate of breaking is calculated, and attachment happens only at the molecule's resonances, which aren't calculated either. A negative threshold means that the step gives out energy. To break a bond into neutrals or an ion pair, an electron usually has to excite the molecule first, which can take several eV more than the energy given. Only the breaks that are listed were calculated, and another, such as one within a ligand or the loss of H2 or HX, may need less.", "breaks": [{"parts": [{"species": "WBr4", "name": "tungsten tetrabromide", "spins": {"WBr4": "triplet", "WBr4⁺": "doublet", "WBr4⁻": "quartet"}, "in_ωB97M-V_eV": {"adiabatic ionisation energy": 8.0, "adiabatic electron affinity": 2.47}}, {"species": "Cl", "name": "chlorine atom", "spins": {"Cl": "doublet", "Cl⁺": "triplet", "Cl⁻": "singlet"}, "in_ωB97M-V_eV": {"adiabatic ionisation energy": 12.99, "adiabatic electron affinity": 3.59}}], "thresholds": [{"bond dissociation energy at 0 K": "WClBr4 → WBr4 + Cl", "eV": {"ωB97M-V": 2.54, "PBE0-D3(BJ)": 2.7, "r²SCAN-D4": 2.81, "B2GP-PLYP-D3(BJ)": 2.82, "CCSD(T)": 2.63}, "agreement": "They agree on its sign, and span 0.28 eV (11% of ωB97M-V's).", "of_which_eV": {"zero-point": -0.05, "spin–orbit": 0.02}}, {"dissociative ionisation": "e⁻ + WClBr4 → WBr4⁺ + Cl + 2 e⁻", "eV": {"ωB97M-V": 10.55, "PBE0-D3(BJ)": 10.49, "r²SCAN-D4": 10.48, "B2GP-PLYP-D3(BJ)": 10.41, "CCSD(T)": 10.44}, "agreement": "They agree on its sign, and span 0.14 eV (1% of ωB97M-V's).", "of_which_eV": {"zero-point": -0.03, "spin–orbit": 0.01}, "dissociation_energy_of_WClBr4⁺_into_these_in_ωB97M-V_eV": 1.96}, {"dissociative ionisation": "e⁻ + WClBr4 → WBr4 + Cl⁺ + 2 e⁻", "eV": {"ωB97M-V": 15.53, "PBE0-D3(BJ)": 15.68, "r²SCAN-D4": 15.84, "B2GP-PLYP-D3(BJ)": 15.71, "CCSD(T)": 15.53}, "agreement": "They agree on its sign, and span 0.31 eV (2% of ωB97M-V's).", "of_which_eV": {"zero-point": -0.05, "spin–orbit": 0.04}, "dissociation_energy_of_WClBr4⁺_into_these_in_ωB97M-V_eV": 6.95}, {"dissociative attachment": "e⁻ + WClBr4 → WBr4⁻ + Cl", "eV": {"ωB97M-V": 0.07, "PBE0-D3(BJ)": 0.44, "r²SCAN-D4": 0.72, "B2GP-PLYP-D3(BJ)": 0.65, "CCSD(T)": 0.24}, "agreement": "They agree on its sign, and span 0.65 eV (929% of ωB97M-V's).", "of_which_eV": {"zero-point": -0.06, "spin–orbit": 0.04}, "dissociation_energy_of_WClBr4⁻_into_these_in_ωB97M-V_eV": 3.78}, {"dissociative attachment": "e⁻ + WClBr4 → WBr4 + Cl⁻", "eV": {"ωB97M-V": -1.04, "PBE0-D3(BJ)": -0.82, "r²SCAN-D4": -0.76, "B2GP-PLYP-D3(BJ)": -0.69, "CCSD(T)": -0.89}, "agreement": "They agree on its sign, and span 0.35 eV (34% of ωB97M-V's).", "of_which_eV": {"zero-point": -0.05, "spin–orbit": 0.06}, "dissociation_energy_of_WClBr4⁻_into_these_in_ωB97M-V_eV": 2.67}, {"ion pair": "e⁻ + WClBr4 → WBr4⁺ + Cl⁻ + e⁻", "eV": {"ωB97M-V": 6.96, "PBE0-D3(BJ)": 6.97, "r²SCAN-D4": 6.91, "B2GP-PLYP-D3(BJ)": 6.91, "CCSD(T)": 6.92}, "agreement": "They agree on its sign, and span 0.06 eV (1% of ωB97M-V's).", "of_which_eV": {"zero-point": -0.03, "spin–orbit": 0.05}}]}, {"parts": [{"species": "WClBr3", "name": "tribromochlorotungsten", "spins": {"WClBr3": "triplet", "WClBr3⁺": "doublet", "WClBr3⁻": "quartet"}, "in_ωB97M-V_eV": {"adiabatic ionisation energy": 8.05, "adiabatic electron affinity": 2.43}}, {"species": "Br", "name": "bromine atom", "spins": {"Br": "doublet", "Br⁺": "triplet", "Br⁻": "singlet"}, "in_ωB97M-V_eV": {"adiabatic ionisation energy": 11.71, "adiabatic electron affinity": 3.23}}], "thresholds": [{"bond dissociation energy at 0 K": "WClBr4 → WClBr3 + Br", "eV": {"ωB97M-V": 1.84, "PBE0-D3(BJ)": 2.11, "r²SCAN-D4": 2.22, "B2GP-PLYP-D3(BJ)": 2.28, "CCSD(T)": 2.02}, "agreement": "They agree on its sign, and span 0.44 eV (24% of ωB97M-V's).", "of_which_eV": {"zero-point": -0.04, "spin–orbit": -0.08}}, {"dissociative ionisation": "e⁻ + WClBr4 → WClBr3⁺ + Br + 2 e⁻", "eV": {"ωB97M-V": 9.89, "PBE0-D3(BJ)": 9.96, "r²SCAN-D4": 9.95, "B2GP-PLYP-D3(BJ)": 9.96, "CCSD(T)": 9.9}, "agreement": "They agree on its sign, and span 0.07 eV (1% of ωB97M-V's).", "of_which_eV": {"zero-point": -0.02, "spin–orbit": -0.1}, "dissociation_energy_of_WClBr4⁺_into_these_in_ωB97M-V_eV": 1.31}, {"dissociative ionisation": "e⁻ + WClBr4 → WClBr3 + Br⁺ + 2 e⁻", "eV": {"ωB97M-V": 13.55, "PBE0-D3(BJ)": 13.86, "r²SCAN-D4": 14.03, "B2GP-PLYP-D3(BJ)": 13.95, "CCSD(T)": 13.7}, "agreement": "They agree on its sign, and span 0.48 eV (4% of ωB97M-V's).", "of_which_eV": {"zero-point": -0.04, "spin–orbit": -0.14}, "dissociation_energy_of_WClBr4⁺_into_these_in_ωB97M-V_eV": 4.97}, {"dissociative attachment": "e⁻ + WClBr4 → WClBr3⁻ + Br", "eV": {"ωB97M-V": -0.59, "PBE0-D3(BJ)": -0.12, "r²SCAN-D4": 0.16, "B2GP-PLYP-D3(BJ)": 0.12, "CCSD(T)": -0.34}, "agreement": "They disagree on its sign, and span 0.75 eV (127% of ωB97M-V's).", "of_which_eV": {"zero-point": -0.05, "spin–orbit": -0.07}, "dissociation_energy_of_WClBr4⁻_into_these_in_ωB97M-V_eV": 3.12}, {"dissociative attachment": "e⁻ + WClBr4 → WClBr3 + Br⁻", "eV": {"ωB97M-V": -1.39, "PBE0-D3(BJ)": -1.15, "r²SCAN-D4": -1.11, "B2GP-PLYP-D3(BJ)": -0.95, "CCSD(T)": -1.24}, "agreement": "They agree on its sign, and span 0.44 eV (32% of ωB97M-V's).", "of_which_eV": {"zero-point": -0.04, "spin–orbit": 0.07}, "dissociation_energy_of_WClBr4⁻_into_these_in_ωB97M-V_eV": 2.32}, {"ion pair": "e⁻ + WClBr4 → WClBr3⁺ + Br⁻ + e⁻", "eV": {"ωB97M-V": 6.66, "PBE0-D3(BJ)": 6.7, "r²SCAN-D4": 6.62, "B2GP-PLYP-D3(BJ)": 6.72, "CCSD(T)": 6.64}, "agreement": "They agree on its sign, and span 0.10 eV (2% of ωB97M-V's).", "of_which_eV": {"zero-point": -0.02, "spin–orbit": 0.06}}]}], "notes": ["In ωB97M-V the lowest dissociative ionisation here is e⁻ + WClBr4 → WClBr3⁺ + Br + 2 e⁻, at 9.89 eV. It's the lowest in the other methods too.", "In ωB97M-V the lowest dissociative attachment here is e⁻ + WClBr4 → WClBr3 + Br⁻, at -1.39 eV. It's the lowest in the other methods too."]}, "structures": [{"species": "WClBr4", "spin": "doublet", "⟨S²⟩_in_ωB97M-V": 0.76, "starts_relaxed": {"by the learned potential": 16, "by DFT": 8}, "in_ωB97X-D3(BJ)": {"parts": [{"part": "W", "count": 1, "Hirshfeld_charge_e": 0.41, "Hirshfeld_spin": 0.77}, {"part": "Cl", "count": 1, "distances_Å": {"W–Cl": 2.211}, "Hirshfeld_charge_e": -0.02, "Hirshfeld_spin": -0.01}, {"part": "Br", "count": 2, "distances_Å": {"W–Br": 2.438}, "Hirshfeld_charge_e": -0.14, "Hirshfeld_spin": 0.07}, {"part": "Br", "count": 2, "distances_Å": {"W–Br": 2.386}, "Hirshfeld_charge_e": -0.06, "Hirshfeld_spin": 0.04}], "angles_degrees": {"Br–W–Br": [88, 89, 120, 174], "Br–W–Cl": [93, 120]}, "zero_point_energy_eV": 0.137, "harmonic_wavenumbers_cm⁻¹": "26 65 101 112 119 120 157 220 274 278 302 436", "atoms_Å": "W 0.000 0.000 0.000; Cl -1.699 0.003 -1.415; Br -1.150 -1.450 1.587; Br 0.140 1.653 1.714; Br 1.701 -1.663 -0.177; Br 1.364 1.442 -1.415"}}, {"species": "WClBr4⁺", "spin": "singlet", "spins_relaxed": ["singlet", "triplet"], "starts_relaxed": {"by the learned potential": 42, "by DFT": 17}, "in_ωB97X-D3(BJ)": {"parts": [{"part": "W", "count": 1, "Hirshfeld_charge_e": 0.53}, {"part": "Cl", "count": 1, "distances_Å": {"W–Cl": 2.241}, "Hirshfeld_charge_e": 0.01}, {"part": "Br", "count": 3, "distances_Å": {"W–Br": 2.341}, "Hirshfeld_charge_e": 0.12}, {"part": "Br", "count": 1, "distances_Å": {"W–Br": 2.374}, "Hirshfeld_charge_e": 0.08}], "angles_degrees": {"Br–W–Br": [90, 91, 120], "Br–W–Cl": [89, 90, 180]}, "zero_point_energy_eV": 0.146, "harmonic_wavenumbers_cm⁻¹": "33 34 109 110 133 160 162 250 298 321 321 417", "atoms_Å": "W 0.000 0.000 0.000; Cl -1.915 0.938 -0.690; Br -1.040 -2.097 -0.045; Br -0.073 1.318 1.934; Br 2.019 -1.004 0.741; Br 1.073 0.808 -1.916"}}, {"species": "WClBr4⁻", "spin": "triplet", "⟨S²⟩_in_ωB97M-V": 2.01, "spins_relaxed": ["singlet", "triplet"], "electronic_energies_of_other_low_spins_over_this_one_eV": {"singlet": {"ωB97M-V": 0.34, "PBE0-D3(BJ)": 0.34, "r²SCAN-D4": 0.33, "B2GP-PLYP-D3(BJ)": 0.33, "note": "This is a mixture of spins (⟨S²⟩ is 1.00 in ωB97M-V), so the pure singlet's gap may differ much. It's probably about twice as large."}}, "starts_relaxed": {"by the learned potential": 42, "by DFT": 15}, "in_ωB97X-D3(BJ)": {"parts": [{"part": "W", "count": 1, "Hirshfeld_charge_e": 0.28, "Hirshfeld_spin": 1.58}, {"part": "Cl", "count": 1, "distances_Å": {"W–Cl": 2.275}, "Hirshfeld_charge_e": -0.2, "Hirshfeld_spin": 0.06}, {"part": "Br", "count": 2, "distances_Å": {"W–Br": 2.527}, "Hirshfeld_charge_e": -0.35, "Hirshfeld_spin": 0.12}, {"part": "Br", "count": 2, "distances_Å": {"W–Br": 2.422}, "Hirshfeld_charge_e": -0.19, "Hirshfeld_spin": 0.05}], "angles_degrees": {"Br–W–Br": [90, 120, 180], "Br–W–Cl": [90, 120]}, "zero_point_energy_eV": 0.124, "harmonic_wavenumbers_cm⁻¹": "48 62 94 96 100 103 132 197 231 255 285 391", "atoms_Å": "W 0.000 0.000 0.000; Cl -1.701 -0.062 -1.509; Br -1.328 -1.486 1.553; Br 0.068 1.719 1.704; Br 1.760 -1.658 -0.098; Br 1.314 1.494 -1.558"}}], "notes_on_the_results": {"doubts": ["ωB97M-V is 0.38 eV from CCSD(T) for the vertical ionisation energy, so the main value is unsure.", "CCSD(T) is unsure, since its triples move it by 0.65 eV for e⁻ + WClBr4 → WClBr3⁻ + Br (and over 0.6 eV for 1 more threshold)."]}, "run_times": ["search over shapes, conformers and spins, with the learned potential OrbMol-v2, 2 runs (5 to 6 atoms): 13 to 21 s each on 4 vCPUs (AMD EPYC, Intel Xeon).", "ωB97X-D3(BJ) relaxations of a neutral species, with its vibrations, and its single points in four functionals and with spin–orbit coupling, and its ions at that structure, its Hartree–Fock orbitals and its dipole in small fields, in PySCF, 3 runs (5 to 6 atoms): 2,956 to 3,946 s each on 8 vCPUs (AMD EPYC).", "CCSD(T) in a quadruple-zeta basis, in PySCF, 6 runs (6 atoms): 741 to 5,903 s each on 32 vCPUs (AMD EPYC, Intel Xeon).", "search over the ions' shapes, conformers and spins, with the learned potential OrbMol-v2, 3 runs (5 to 6 atoms): 20 to 42 s each on 4 vCPUs (AMD EPYC).", "ωB97X-D3(BJ) relaxations of a cation, with its vibrations, and its single points in four functionals and with spin–orbit coupling, in PySCF, 3 runs (5 to 6 atoms): 1,525 to 6,591 s each on 8 vCPUs (AMD EPYC).", "ωB97X-D3(BJ) relaxations of an anion, with its vibrations, and its single points in four functionals and with spin–orbit coupling, in PySCF, 3 runs (5 to 6 atoms): 5,059 to 6,142 s each on 8 vCPUs (AMD EPYC).", "CCSD(T) in a quadruple-zeta basis, in PySCF, 12 runs (5 atoms): 1,157 to 3,958 s each on 16 vCPUs (AMD EPYC, Intel Xeon).", "ωB97X-D3(BJ) relaxations of a neutral species, with its vibrations, and its single points in four functionals and with spin–orbit coupling, and its ions at that structure, its Hartree–Fock orbitals and its dipole in small fields, in PySCF, 2 runs (1 atoms): 18 to 20 s each on 4 vCPUs (AMD EPYC).", "CCSD(T) in a quadruple-zeta basis, in PySCF, 6 runs (1 atoms): 6 to 16 s each on 4 vCPUs (AMD EPYC).", "ωB97X-D3(BJ) relaxations of a cation, with its vibrations, and its single points in four functionals and with spin–orbit coupling, in PySCF, 2 runs (1 atoms): 14 to 17 s each on 4 vCPUs (AMD EPYC).", "ωB97X-D3(BJ) relaxations of an anion, with its vibrations, and its single points in four functionals and with spin–orbit coupling, in PySCF, 2 runs (1 atoms): 13 to 22 s each on 4 vCPUs (AMD EPYC)."]}